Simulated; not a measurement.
{"film": "amorphous In–Ga–Zn oxide (In:Ga:Zn = 1:1:2)", "defect": "one H in an oxygen vacancy", "method": "Plane-wave PAW DFT in VASP 6.6.1, with the potentials In_d, Ga_d_GW, Zn, O and H, at 450 eV, in a periodic amorphous cell of about 72 metal atoms, made self-consistent at the one k-point (¼, ¼, ¼). Each run begins with a rough one in PBEsol, which in a charged cell gives a BRMIX warning, as it starts from neutral atoms. Every run is a single point at a structure that r²SCAN relaxed in our DFT code, in a cell that a learned potential had quenched. A defect's structure is a minimum from a search about one site. It needn't be the lowest there, nor its charge the stable one. The cell has one defect for about 100 O, and a uniform background cancels any charge. Its O are matched to the perfect film's by the least movement, which also names any vacant site, and a distance from the defect is from the nearest of that site and its H. r²SCAN and LAK are meta-GGAs, and HSE06 is a screened hybrid. A shift is a core electron's binding energy, as XPS sees it, less its element's mean in the perfect cell. An initial-state shift has no hole, and is that of the depth of r²SCAN's 1s level, for the metals too. A shift with the hole comes from the cost in total energy of taking an electron from one atom's O 1s, In 3d, Ga 2p or Zn 2p shell and out of the cell, while the valence electrons relax, without spin, and the atoms and the other core electrons are held. That cost less the 1s level's depth is set against its mean over eight O, or two atoms of that metal, drawn at random from the perfect cell, and the difference is added to the initial-state shift. A defect's cell is aligned with the perfect one on the levels of the half of the atoms that lie furthest from the defect. The atoms described are any hydroxyl's O, the nearest metal to any H on metal and, where electrons are trapped, the nearby metal or pair of metals whose spheres gain most s electrons in r²SCAN. Beside an H, those must also match the metals that hold the electrons in our DFT code. If that leaves no O or no metal, the most changed one is added, which is that within 4 Å whose 1s level the defect moves most, up or down. In, Ga and Zn count as bonded to O within 2.65, 2.35 and 2.5 Å, and to H within 2.45, 2.2 and 2.25, and H to O within 1.3.", "film's_making": "The film is modelled by 8 cubic, periodic and stoichiometric cells of 162 atoms, with no surface and no hydrogen of their own. A learned potential cooled each from a melt, at 30 K/ps from 1,900 to 700 K, at no pressure. Most compositions were cooled more slowly, but those like this one then tend to crystallise. r²SCAN relaxed the cells to zero pressure, though a cube keeps a shear stress of about 1 GPa, and aged them: it put a vacancy (neutral, and +2) or a proton at each O, or a hydride beside each metal atom, relaxed, undid that and relaxed again, and kept any form that was over 0.04 eV lower with no O–O or metal–metal bond. A wider search can still find lower ones. A sputtered or ALD film isn't made so, and its structure may differ.", "known_errors": "An initial-state shift can have the wrong sign beside a defect: in our first 450 or so defects, r²SCAN's hole added 0.4 to 1.0 eV at a hydroxyl, and took 0.3 to 1.0 eV from a metal with trapped electrons, 0.2 ± 0.1 from a hydride's metal and 0.1 ± 0.2 from an O beside a vacancy. Beside a charged defect that was alone, with no free carriers, the shifts would be roughly 0.2 eV higher for each positive charge and lower for each negative one, which can be 100% of them, and that isn't added. The few drawn atoms leave the zero of the shifts with a hole unsure by about 0.04 eV, or 8% of a shift of 0.5 eV. In five defects' cells, a cutoff of 600 eV or four k-points moved r²SCAN's shifts by at most 0.01 eV, or 2% of their mean size. Between gases, such shifts were within about 5% of those of PySCF with all electrons, though each metal had only two or three gases. No larger cell was tried, and no second code has repeated a film.", "lab_check": "Against hydroxyls' measured O 1s shifts in eight crystalline hydroxides and oxyhydroxides, r²SCAN's were 14% (0.16 eV) off on average, mostly too small, which passes our bar of 25%. LAK's and HSE06's were 12% off. In amorphous InGaZnO₄, ZnGa₂O₄ and ZnAl₂O₄, seven separations of O 1s from a metal's line, less the same in that metal's own oxide, were 92% (0.23 eV) off in r²SCAN, which misses that bar, though the sources themselves scatter by 0.1 to 0.3 eV. The shifts of metal–metal bonds in GaSe and InSe had the right sign and were 33% too small, but are too few for a test. No shift at a vacancy or a hydride was checked.", "series": "XPS shifts: single H atoms in oxygen vacancies in amorphous In–Ga–Zn oxide (In:Ga:Zn = 1:1:2)", "cell": {"name": "cell 8, site 133", "atoms_with_no_defect": "In18 Ga18 Zn36 O90", "side_Å": 12.73, "film's_density_g/cm³": 5.67}, "charge": "+1", "hydrogen_is": "H on metal", "metals_about_the_vacant_site_in_the_perfect_film": "In2Zn2", "atoms_within_4_Å_of_the_defect_or_described_below,_by_their_numbers_in_this_cell,_xyz_in_Å": "the vacant site: 0.16 -0.09 0.16; H 161: 0.00 0.00 0.00; Zn 65: -0.70 -1.51 0.02; In 8: -1.16 1.61 -0.49; In 13: 1.00 -0.29 -2.17; O 102: 0.40 -2.30 1.46; O 117: -0.77 0.87 -2.43; Zn 47: 1.08 -0.81 2.59; O 88: 0.86 2.68 0.05; O 74: -0.43 -2.06 -1.99; O 112: 1.11 1.24 2.78; O 73: -1.36 2.37 1.51; O 80: 2.16 -2.00 -1.39; O 155: -2.49 -1.97 -0.16; Ga 24: 0.45 2.67 1.85; O 93: -3.14 0.95 -0.21; O 99: 2.22 1.42 -2.10; O 78: 3.38 0.85 0.85; Zn 52: 2.74 2.18 -0.45; Zn 43: 1.83 -3.16 0.28", "atoms": [{"line": "O 1s of atom 102", "is": "the most changed O within 4 Å", "neighbours_(and_how_many_O_each_metal_has)": "Ga at 1.93 Å (4 O), Zn at 1.97 Å (3 O), Zn at 1.99 Å (4 O), Zn at 2.05 Å (4 O)", "from_the_defect_Å": 2.57, "in_the_perfect_film": "Ga at 1.88 Å (4 O), Zn at 1.97 Å (4 O), Zn at 1.99 Å (4 O), Zn at 2.13 Å (5 O)", "moved_from_there_Å": 0.24, "initial-state_shift_in_r²SCAN_eV": 0.92, "of_which_the_change_from_the_perfect_film_eV": 0.47, "shift_with_the_hole_eV": {"r²SCAN": 0.97, "LAK": 0.97, "HSE06": 0.99}}, {"line": "Zn 2p of atom 65", "is": "the nearest metal to an H on metal", "neighbours": "O at 1.85, 1.97 and 2.10 Å; H at 1.67 Å; nearest metal In at 3.03 Å", "from_the_defect_Å": 1.67, "in_the_perfect_film": "O at 1.90, 1.97, 1.97 and 2.04 Å; nearest metal Zn at 2.96 Å", "moved_from_there_Å": 0.31, "initial-state_shift_in_r²SCAN_eV": 0.96, "of_which_the_change_from_the_perfect_film_eV": 0.83, "shift_with_the_hole_eV": {"r²SCAN": 0.48, "LAK": 0.41, "HSE06": 0.46}}], "other_atoms_within_4_Å": {"columns": "the atom (and its neighbours), its distance from the defect in Å, its initial-state shift in r²SCAN, and the change in that from the perfect film, in eV", "rows": ["In 8 (5 O and 1 H, was 6 O) 2.04 0.60 0.44", "In 13 (5 O and 1 H, was 6 O) 2.40 0.41 0.31", "O 117 (In2Ga) 2.69 0.07 0.28", "Zn 47 (4 O, was 5 O) 2.70 0.68 0.27", "O 88 (InGaZn2) 2.82 0.49 0.26", "O 74 (In2Zn2) 2.90 0.37 0.32", "O 112 (InGaZn2) 3.09 0.52 0.22", "O 73 (InGaZn2) 3.13 0.31 0.13", "O 80 (InGaZn2) 3.16 0.64 0.17", "O 155 (In2Zn2) 3.18 -0.36 -0.32", "Ga 24 (4 O) 3.25 0.12 0.20", "O 93 (InZn3) 3.29 0.05 -0.11", "O 99 (In2Zn) 3.37 -0.73 0.21", "O 78 (In2Zn) 3.42 -0.26 0.01", "Zn 52 (4 O) 3.49 -0.47 0.08", "Zn 43 (4 O) 3.50 0.06 0.13"]}, "initial-state_shifts_in_r²SCAN_of_the_cell's_89_O": {"mean_change_from_the_perfect_film_of_the_11_within_4_Å_eV": 0.15, "greatest_eV": {"here": 0.92, "at_the_same_sites_in_the_perfect_film": 0.78}, "number_over_+0.8_eV": {"here": 3, "at_the_same_sites_in_the_perfect_film": 0}}, "rough_addition_to_the_shifts_beside_the_defect_if_it_were_alone,_with_no_background_or_free_carriers,_as_a_point_charge_in_the_film's_calculated_static_permittivity_eV": 0.23, "mean_seconds_for_one_hole_on_16_vCPUs,_with_the_last_two_starting_from_r²SCAN's_orbitals": {"the start in PBEsol": 224, "r²SCAN": 423, "LAK": 423, "HSE06": 2416}, "run_times": ["r²SCAN ground state, with core levels and field gradients, in VASP, 2 runs (162 atoms): 724 to 878 s each on 16 vCPUs (AMD EPYC).", "single points with a core hole in r²SCAN, then LAK, then HSE06, in VASP, 2 runs (162 atoms): 3,397 to 3,578 s each on 16 vCPUs (Intel Xeon).", "LAK ground state, with core levels and field gradients, in VASP (162 atoms): 507 s on 16 vCPUs (Intel Xeon).", "HSE06 ground state, with core levels and field gradients, in VASP (162 atoms): 2,150 s on 16 vCPUs (AMD EPYC)."]}